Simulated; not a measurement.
{"formula": "Tb3NTe3", "space_group": "P2_1/c", "property": "orbital make-up of the electronic states", "method": {"name": "r²SCAN+rVV10, with Löwdin's projections of the states", "program": "our DFT code", "known_error": "In our tests on 61 crystals, our DFT code and VASP agreed within 0.05 eV on a centre and 1 point on a share nine times in ten, but another choice of orbitals often changes a share by 10 to 60% of itself, and typically moves a centre by 0.1 eV, or by 0.3 for an early metal's d and 0.7 for a metal's p."}, "notes": ["Our DFT code projects the states on free atoms' orbitals, made orthogonal by Löwdin's method, and our own script averages over energy, so counts and shares are approximate.", "A shell's centre is the mean energy of the middle 80% of its filled states, over all its element's atoms, and its marks are the means around their 10% and 90% points. Its count includes its share of the bonds, so a formally empty shell has one too.", "What a shell has below the lowest energy that is counted, as in the 2s bands of N, O and F, is left out, so its count can be short.", "Energies are from the valence-band top, and states are counted down to −12 eV, or −17 for Te 5s. A shell may have gaps between its marks, so its centre is a mean and needn't be a level. Weight in a distant band can pull a mark far out, and the centre too.", "The shares of the highest filled and the lowest empty state are means over any states that are degenerate with them. Those within 0.3 eV can differ, since a flatter band nearby can outweigh that state.", "The rest of the states lies in shells that aren't named, such as most elements' outer s, or in no orbital, as between the atoms. Most metals' empty p shells aren't projected on, so their neighbours' counts and shares take in part of that weight.", "The d shell of Tb is wide enough to take in part of the neighbours' states, so its weight in the filled states can be too high.", "These states are calculated without spin–orbit coupling, which would split Te 5p.", "The remaining notes are on the crystal's structure and ground state.", "Tb is calculated as trivalent, with its 4f electrons held in the core, so their moment and levels are left out. Its PAW file is pslibrary's, regenerated with an added f projector that was set by agreement with VASP.", "The gap in r²SCAN+rVV10 is typically 20 to 30% too narrow, by our tests.", "With spin–orbit coupling a gap in r²SCAN+rVV10 is usually too narrow, so it needn't be nearer the real one than the gap without.", "The ground state's values with spin–orbit coupling are our DFT code's without it, plus the changes that VASP finds in r²SCAN, since our DFT code can't add it with our PAW files that hold 4f electrons in the core."], "caution": "The crystal's structure or ground state is in some doubt; see the notes after the results.", "values": {"filled_shells": {"Tb 5d": {"electrons_per_atom": 1.8, "centre_eV": -2.75, "lower_mark_eV": -7.6, "upper_mark_eV": -1.2}, "N 2p": {"electrons_per_atom": 4.0, "centre_eV": -2.66, "lower_mark_eV": -3.8, "upper_mark_eV": -1.4}, "Te 5s": {"electrons_per_atom": 1.7, "centre_eV": -10.62, "lower_mark_eV": -11.1, "upper_mark_eV": -9.8}, "Te 5p": {"electrons_per_atom": 4.6, "centre_eV": -2.16, "lower_mark_eV": -3.7, "upper_mark_eV": -0.8}}, "shares_within_0.3_eV_of_the_valence_band_top_percent": {"Te 5p": 83, "Tb 5d": 9, "N 2p": 5, "the rest": 3}, "shares_within_0.3_eV_of_the_conduction_band_bottom_percent": {"Tb 5d": 84, "Te 5p": 7, "N 2p": 1, "Te 5s": 1, "the rest": 7}, "shares_of_the_highest_filled_state_percent": {"Te 5p": 88, "Tb 5d": 5, "N 2p": 4, "the rest": 3}, "shares_of_the_lowest_empty_state_percent": {"Tb 5d": 88, "Te 5p": 5, "N 2p": 2, "Te 5s": 1, "the rest": 4}}, "structure": {"cell": {"a": 8.1, "b": 11.951, "c": 8.635, "beta": 109.14}, "sites": [["Tb", "4e", 0.1023, 0.0228, 0.3605], ["Tb", "4e", 0.2683, 0.709, 0.1574], ["Tb", "4e", 0.3405, 0.0893, 0.7954], ["N", "4e", 0.1735, 0.5344, 0.1238], ["Te", "4e", 0.0075, 0.2339, 0.6863], ["Te", "4e", 0.2744, 0.5204, 0.583], ["Te", "4e", 0.4536, 0.189, 0.5152]], "relaxed_in": "r²SCAN+rVV10", "starting_structure": "a calculated one from the Materials Project"}, "ground_state": {"method": "r²SCAN+rVV10", "program": "our DFT code", "energy_above_hull_meV_per_atom": 0, "magnetic_order_without_4f_moments": "none"}, "notes_on_the_results": {"notes": ["The remaining notes are on the crystal's structure and ground state.", "Learned potentials relaxed some other structures of this formula and put them higher, and DFT didn't calculate them, so one may still be lower.", "The ground state's band edges weren't searched for again with spin–orbit coupling, so its gap with that may be too wide."]}, "run_times": {"this_property": ["Our DFT code, r²SCAN+rVV10 single point with density of states (28 atoms, 36 k-points, 280-point k-mesh for the density of states): 2.8 min on 16 vCPUs (AMD EPYC)."]}}